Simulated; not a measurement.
{"formula": "Ca3Ga2N4", "space_group": "C2/c", "property": "effective masses", "method": {"name": "r²SCAN without spin–orbit coupling or phonons, as the bare bands' conductivity masses, averaged over each edge's carriers at 300 K", "program": "The DFT code and BoltzTraP2 26.3.1", "known_error": "In our tests against HSE06 with spin–orbit coupling, r²SCAN's mean masses were 8% off for the electrons of 12 semiconductors and 13% off for the holes of nine, which were mostly too light."}, "notes": ["A carrier's mass is the harmonic mean over directions.", "The distance to the next band is the least at one k-point, among the states within 0.1 eV of the edge.", "The remaining notes are on the crystal's structure and ground state.", "The gap in r²SCAN is typically 20 to 30% too narrow, by our tests."], "structure": {"cell": {"a": 10.628, "b": 8.321, "c": 5.553, "beta": 91.19}, "sites": [["Ca", "4e", 0, 0.1016, 0.25], ["Ca", "8f", 0.1163, 0.3647, 0.5449], ["Ga", "8f", 0.203, 0.1192, 0.9054], ["N", "8f", 0.1178, 0.325, 0.0186], ["N", "8f", 0.158, 0.0812, 0.568]], "relaxed_in": "r²SCAN", "starting_structure": "a measured one from the Crystallography Open Database"}, "values": {"electron_mass_mₑ": 0.29, "electron_masses_by_direction_mₑ": {"at 14° from c": 0.25, "along b": 0.27, "at 14° from the normal to the bc plane": 0.35}, "electron_density_of_states_mass_mₑ": 0.28, "effective_density_of_conduction_states_at_300_K_per_cm3": 3.7e+18, "conduction_bottom_at": "Γ", "distance_to_the_next_conduction_band_eV": 0.26, "hole_mass_mₑ": 0.8, "hole_masses_by_direction_mₑ": {"at 4° from c": 0.39, "at 4° from the normal to the bc plane": 1.6, "along b": 1.9}, "hole_density_of_states_mass_mₑ": 0.95, "effective_density_of_valence_states_at_300_K_per_cm3": 2.3e+19, "valence_top_at": "Γ", "distance_to_the_next_valence_band_eV": 0.19}, "ground_state": {"method": "r²SCAN", "program": "dft", "energy_above_hull_meV_per_atom": 0, "magnetic_order": "none"}, "run_times": {"this_property": ["r²SCAN single point with band energies, 6 runs (18 atoms, 36 k-points): from 8 s (bands at 130 k-points) to 37 s (bands at 320 k-points) on 16 vCPUs (AMD EPYC), summing to 2.0 min.", "BoltzTraP2, band interpolation and Boltzmann transport (18 atoms, 5 bands, 651 irreducible k-points): 19 s on 4 vCPUs (Intel Xeon).", "Together these used 33 vCPU-minutes."]}}